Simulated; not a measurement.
{"property": "adsorption energy", "adsorbate": "Si(nPr)(OMe)3", "adsorbate_name": "trimethoxy(propyl)silane", "adsorbate_formula": "C6H16O3Si", "surface": "Mo(110), with half a layer of O in threefold hollows (2×1)", "series": ["Adsorption of Si(nPr)(OMe)3 on metals with adsorbed O, changing the metal, with its usual cover of O", "Adsorption of Si(nPr)(OMe)3 on the metals, nitrides and oxides that meet in selective deposition, changing the surface"], "definition": "The energy of the slab with one adsorbate, less those of the relaxed clean slab and the free adsorbate, so that a negative one means binding. It has no zero-point, thermal or spin–orbit term.", "method": "Plane-wave PAW DFT, with a dipole correction and Gaussian smearing of 0.2 eV, extrapolated to none. r²SCAN+rVV10 relaxed the slabs at a cutoff of 570 eV with a shifted 2×2 mesh, and their energies are single points with a shifted 3×3 mesh. rev-vdW-DF2 and vdW-DF2 each relaxed the lowest structure and its references again, with no search of its own (so a looser form may be lower in it) and with the slab scaled to its own lattice, at 510 eV (570 for vdW-DF2). The free adsorbate is in a box, at Γ with 0.01 eV of smearing, relaxed from a conformer that the learned potential OrbMol chose. The DFT code's cutoffs are the middle of a smooth edge, and its single points have its search for lower electronic states. The slab's runs have no spin.", "slab": "The slab was cut from the bulk crystal, with 4 atomic layers. The lowest 2 are held at the bulk's places. Its pattern was then repeated in a wider cell. Its cell has 104 Mo and 13 O, and one adsorbate on one side, which is 0.55 per nm².", "search": "The learned potential PET-MAD with D3 and another learned potential proposed poses from 240 starts and 48 further moves. DFT took a few steps in 10 trials, and went on to relax 3. The search was for the whole molecule, and didn't look for its reactions, whose products may lie much lower. Starts were put in contact, so a barrier may lie between the gas and a structure here.", "known_errors": "This sort of face wasn't checked against measurements. On others r²SCAN+rVV10 mostly bound small adsorbates too strongly, with mean errors of 23% for atoms, radicals and CO on bare metals, 31% for other molecules there and 41% on bare conducting compounds. Against the RPA on its own structures, on Cu, Ru, Mo and TiN, r²SCAN+rVV10 bound molecules more strongly by 0.42 eV on average (44%, in 38 cases), and atoms and radicals by 0.45 eV (12%, in 17). rev-vdW-DF2 did so by 21% and 13%. In 70 random cases, two searches that were at least as thorough as this one differed by over 0.05 eV in five (by up to 1.2 eV, or about 50%), and in a sixth only one of them found a minimum with the molecule whole. So a lower structure is missed in a few per cent or more. In 25 cases, 1.3 to 2 times the area moved the energy by 0.02 eV on average (1%), and 0.19 at most. On ten metallic faces two more held layers moved CO's and O's energies by 0.06 eV on average (2%), and by 0.13 at most.", "notes": ["The pattern of O is borrowed from W(110)."], "adsorption_energy_eV": {"r²SCAN+rVV10": -1.79, "rev-vdW-DF2": -1.48, "vdW-DF2": -1.21}, "agreement": "The 3 functionals agree on the sign. They span 0.58 eV, or 32% of r²SCAN+rVV10's value.", "log10_of_the_desorption_rate_per_s": {"about": "Only an estimate, which takes the binding energy for the barrier. Its prefactor of 1e16 per second is assumed, and could be off by two or three powers of ten. Each 0.1 eV of error in the energy is about another, and r²SCAN+rVV10 mostly binds too strongly, so the true rate is probably higher, and may lie outside the range. A reaction may come first.", "150 °C": {"r²SCAN+rVV10": -5, "range_over_the_functionals": [-5, 2]}, "300 °C": {"r²SCAN+rVV10": 0, "range_over_the_functionals": [0, 5]}}, "in_r²SCAN+rVV10": {"geometry": {"about": "A bond here is a distance within 0.4 Å of the sum of two covalent radii, or 0.3 Å with H.", "binding": "2 of its O are each bonded to 1 Mo of the surface.", "bonds_to_the_surface": {"adsorbate O (which had bonds to 1 C and 1 Si) to surface Mo (which had 1 O among its neighbours)": {"ang": [2.42, 2.44], "bond_index_ICOBI": [0.16, 0.15]}}, "height_of_its_lowest_O_over_the_outermost_O_ang": 1.15, "its_most_changed_bonds_free_and_adsorbed_ang": {"Si–O": [[1.628, 1.677], [1.63, 1.678], [1.643, 1.618]], "C–O": [[1.418, 1.459], [1.421, 1.46], [1.418, 1.435]]}, "largest_move_in_the_slab_but_for_H_ang": {"Mo": 0.09}, "shortest_distance_to_its_periodic_images_ang": 7.46}, "parts_of_the_energy_eV": {"straining_the_slab": 0.13, "straining_the_adsorbate": 0.32, "joining_the_two_in_those_shapes": -2.24}, "rVV10's_term_within_the_whole_eV": -0.9, "bader_charges_e": {"net_on_the_adsorbate's_atoms": 0.07, "at_its_closest_bonds_before_and_after": {"adsorbate O (which had bonds to 1 C and 1 Si)": [-1.42, -1.39], "surface Mo (which had 1 O among its neighbours)": [0.38, 0.5]}}, "dipole_of_the_free_adsorbate_debye": 1.21, "work_function_clean_and_covered_eV": [5.18, 4.23], "d_band_centre_of_the_clean_site_from_the_fermi_level_eV": {"Mo": -0.36}, "other_relaxed_structures": [{"binding": "Its Si is bonded to 1 O of the surface; 2 of its O are each bonded to 1 Mo of the surface.", "closest_bonds": ["adsorbate Si (which had bonds to 1 C and 3 O) to surface O (which had bonds to 3 Mo), 1.73 Å", "adsorbate O (which had bonds to 1 C and 1 Si) to surface Mo (which had 1 O among its neighbours), 2.17 Å"], "energy_from_the_same_zero_eV": -1.46}], "structure": {"about": "In Å, from the slab's nearest atom, with z along the outward normal.", "cell_ang": [[13.704, 0.0, 0.0], [-5.41, 13.261, 0.0], [0.0, 0.0, 32.0]], "adsorbate": ["Si -0.63 1.44 3.29", "C 1.97 4.56 4.40", "C 1.53 3.12 4.17", "C 0.01 3.00 4.03", "H 3.05 4.63 4.51", "H 1.67 5.18 3.55", "H 1.51 4.98 5.30", "H 2.02 2.75 3.27", "H 1.88 2.49 5.00", "H -0.47 3.16 5.00", "H -0.35 3.80 3.38", "C -1.69 -0.87 4.23", "O -1.08 0.41 4.46", "H -1.68 -1.41 5.17", "H -1.16 -1.43 3.46", "H -2.72 -0.73 3.89", "C -3.08 2.28 3.03", "O -1.94 1.75 2.29", "H -3.95 1.67 2.80", "H -2.88 2.24 4.10", "H -3.23 3.32 2.73", "C 1.49 -0.07 2.98", "O 0.46 0.69 2.27", "H 1.51 0.22 4.03", "H 1.26 -1.13 2.89", "H 2.45 0.16 2.52"], "nearest_atoms_of_the_slab": ["Mo 0.00 0.00 0.00", "O -0.34 -1.70 1.14", "Mo -2.54 1.03 0.03", "O -1.77 4.51 1.12", "O 3.28 2.44 1.13", "O 2.20 -2.65 1.11", "O -5.37 0.42 1.13", "O 0.75 3.49 1.11", "O -2.86 -0.67 1.15", "Mo -0.89 3.05 -0.01", "Mo -3.42 4.07 -0.03", "Mo 2.54 -1.05 -0.09", "Mo 1.64 2.01 -0.01", "O -4.29 5.51 1.12", "Mo -5.05 2.03 -0.07", "Mo 4.16 0.98 -0.01", "Mo 0.55 -3.11 -0.01", "Mo -1.98 -2.08 -0.01", "Mo 1.09 5.10 -0.07", "O 5.81 1.43 1.12"]}}, "as_the_other_functionals_relaxed_it": {"rev-vdW-DF2": {"lattice_longer_by_percent": 0.1, "bond_from_its_O_to_Mo_ang": 2.42}, "vdW-DF2": {"lattice_longer_by_percent": 2.7, "binding": "1 of its O is bonded to 1 Mo of the surface.", "bond_from_its_O_to_Mo_ang": 2.58}}, "orbital_levels_from_the_vacuum_eV": {"about": "An empty level within 1.2 eV of the vacuum is left out.", "r²SCAN+rVV10": {"free_adsorbate": {"highest_filled": -6.64}}}, "runs_below": "They are those on the slab with its adsorbate, and any that ran out of memory. The references' had like inputs, and are left out with their warnings. The first steps were stopped after six on purpose, which the DFT code can call a failure.", "run_times": ["relaxations with a learned potential, and not DFT (143 atoms): 65 s on one shared H100.", "search for poses with the learned potential PET-MAD-S 1.6.0 and D3 (143 atoms): 1,580 s on 16 vCPUs (AMD EPYC).", "r²SCAN+rVV10 first steps from several poses in the DFT code, 3 runs (143 atoms): 894 to 1,647 s each on 16 vCPUs (AMD EPYC).", "r²SCAN+rVV10 relaxation, 3 runs (143 atoms): 599 to 1,230 s each on 16 vCPUs (AMD EPYC).", "r²SCAN+rVV10 single point, 3 runs (143 atoms): 296 to 753 s each on 32 vCPUs (AMD EPYC).", "rev-vdW-DF2 relaxation (143 atoms): 1,050 s on 16 vCPUs (AMD EPYC).", "rev-vdW-DF2 single point (143 atoms): 139 s on 32 vCPUs (AMD EPYC).", "vdW-DF2 relaxation (143 atoms): 1,331 s on 16 vCPUs (AMD EPYC).", "vdW-DF2 single point (143 atoms): 170 s on 32 vCPUs (AMD EPYC)."]}